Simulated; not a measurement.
{"formula": "Sc6ZnGa3", "space_group": "P2_1/m", "property": "magnetic ground state among collinear orders", "method": {"name": "r²SCAN", "program": "dft", "known_error": "On metals with no moment on V to Ni or in an f shell in our tests, it told rightly whether a magnet has a net moment or is an antiferromagnet in 4 of 7, gave moments to 7 of 18 that have no magnetic order, and made weak magnets' moments several times too large. Its competing phases and elements may have used any of our builds. Put on one zero, their energies agreed within 0.13 meV per atom in nine of ten, but about one magnetic run in fifty ended in another state."}, "notes": ["The moments are spins alone, and a site's is that within a sphere whose radius is about 0.4 of its atom's shortest bond.", "A label such as Sc1 counts that element's sites, in the structure's order."], "caution": "Some of these results are doubtful; see the notes after them.", "values": {"magnetic_order": "antiferromagnetic", "kind_of_order_is_decided_in_this_method": false, "net_moment_μB_per_formula_unit": 0.0, "site_moments_μB": {"Sc1": [0.23, -0.23], "Sc3": [0.37, -0.37], "Sc4": [0.19, -0.19], "Sc5": [0.18, -0.18], "Sc6": [0.08, -0.08], "Ga2": [0.06, -0.06]}, "list_of_orders": [{"order": "the ground state's order (spins opposed in all of the Sc5–Sc5 pairs at 4.67 Å and none of the Sc4–Sc4 pairs at 6.74 Å)", "energy_meV_per_magnetic_atom": -3.7}, {"order": "spins opposed in all of the Sc4–Sc4 pairs at 6.74 Å (0.3 μB on only half of the Sc)", "energy_meV_per_magnetic_atom": -0.1}, {"order": "parallel spins (0.2 μB on only 3/4 of the Sc)", "energy_meV_per_magnetic_atom": 0}]}, "structure": {"cell": {"a": 8.348, "b": 4.761, "c": 10.453, "beta": 108.14}, "sites": [["Sc", "2e", 0.0352, 0.25, 0.41], ["Sc", "2e", 0.255, 0.25, 0.9978], ["Sc", "2e", 0.3644, 0.25, 0.3305], ["Sc", "2e", 0.3966, 0.25, 0.621], ["Sc", "2e", 0.6578, 0.25, 0.1896], ["Sc", "2e", 0.8447, 0.25, 0.8262], ["Zn", "2e", 0.5475, 0.25, 0.8935], ["Ga", "2e", 0.1258, 0.25, 0.715], ["Ga", "2e", 0.7199, 0.25, 0.5312], ["Ga", "2e", 0.9705, 0.25, 0.1158]], "relaxed_in": "r²SCAN", "starting_structure": "a calculated one from the Alexandria database"}, "ground_state": {"method": "r²SCAN", "program": "dft", "energy_above_hull_meV_per_atom": 86}, "notes_on_the_results": {"notes": ["By their coarse meshes of k-points, the list's energies can be several meV off.", "The magnetic order is undecided, since the lowest states are too close to rank with confidence. One of them has a net moment of 1.5 μB per formula unit, and the values are for another. Spins are parallel out to 7.45 Å, and opposed in all of the Sc3–Sc4 pairs at 7.50 Å and in none of the Sc1–Sc1 pairs at 7.77 Å. That leaves out the Sc atoms with smaller moments. The spins form (001) layers 2.6 to 7.4 Å apart, two up and two down. DFT often gives a metal weak moments that the real one lacks, so this one's may not be real.", "This is the lowest state found from 36 collinear starts. The list's distances and energies, per magnetic atom, are from rougher runs with fewer k-points, on the structure relaxed from parallel spins. With the full k-points, and relaxed only where that promised a gain, this state lies 3.6 meV per magnetic atom below parallel spins. Relaxing this order promised next to no gain, so its structure is the one to which the parallel start relaxed. The list leaves out further states, from +1.3 up. The atoms that count as magnetic here are half of the Sc."]}}